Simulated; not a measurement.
{"formula": "C5H16Cl2MgO9P2", "space_group": "P-1", "property": "relaxed structure and formation energy", "method": {"name": "r²SCAN+rVV10", "program": "dft", "known_error": "On molecular and organic crystals with hydrogen in our tests, none with a Hubbard U, it put 14 formation energies 0.1 eV per atom below their measured enthalpies, and made volumes 5% too small, on average. Its competing phases and elements may have used any of our builds. Put on one zero, their energies agreed within 0.13 meV per atom in nine of ten, but about one magnetic run in fifty ended in another state."}, "notes": ["The hull is built from a list of measured and predicted phases of these elements, in the same method. Most of those were relaxed by a learned potential and then loosely by DFT, which in a few left the potential's cell as it was.", "The formation energy leaves out zero-point energy, which matters with so much hydrogen.", "An organic compound can lie far above the hull and still keep, since its bonds change only over high barriers.", "The groups are judged by their atoms' distances, and leave out bonds to metals.", "A label such as Mg1 counts that element's sites, in the structure's order.", "Our list of phases has no other structure of this formula, so none was compared.", "The gap in r²SCAN+rVV10 is typically 20 to 30% too narrow, by our tests."], "values": {"formation_energy_eV_per_atom": -0.993, "energy_above_hull_meV_per_atom": 137, "cohesive_energy_eV_per_atom": 4.22, "band_gap_eV": 5.08, "gap_is_direct": false, "least_direct_gap_eV": 5.09, "density_g_per_cm3": 1.82, "volume_Å3_per_atom": 9.86, "magnetic_order": "none", "covalent_groups_of_non_metals_per_formula_unit": {"C5H10Cl2O6P2": 1, "H2O": 3}, "dimensions_of_bonding": 1, "is_polar": false, "nearest_neighbours_Å": {"H–O": 0.97, "H–C": 1.09, "C–O": 1.45, "P–O": 1.49, "C–Cl": 1.79, "Mg–O": 2.02}, "neighbours": {"Mg1 and Mg2": "6 O at 2.02 to 2.13 Å [MgO₆ octahedron, angles 83 to 97°]", "H1, H2, H3, H4, H5, H6, H11, H12, H15 and H16": "1 C at 1.09 Å", "H7 and H13": "1 O at 0.98 to 0.99 Å, facing 1 O at 1.70 to 1.72 Å (O–H···O 174 to 176°)", "H8, H9 and H10": "1 O at 0.98 Å, facing 1 O at 1.87 to 1.95 Å (O–H···O 153 to 162°)", "H14": "1 O at 0.97 Å, facing 1 O at 2.00 Å (O–H···O 153°)", "C1 and C4": "2 H at 1.09 Å (109° apart), 1 O at 1.45 to 1.47 Å and 1 C at 1.50 to 1.51 Å (O–C–C 107 to 108°)", "C2 and C5": "3 H at 1.09 Å and 1 C at 1.50 to 1.51 Å", "C3": "2 Cl at 1.79 Å and 2 P at 1.85 and 1.87 Å", "P1 and P2": "3 O at 1.49 to 1.58 Å and 1 C at 1.85 to 1.87 Å", "O1, O3 and O5": "1 P at 1.49 to 1.50 Å and 1 Mg at 2.02 to 2.07 Å", "O2 and O6": "1 C at 1.45 to 1.47 Å and 1 P at 1.58 Å (C–O–P 123 to 125°)", "O4, O7 and O8": "2 H at 0.97 to 0.99 Å (103 to 105° apart) and 1 Mg at 2.07 to 2.13 Å", "O9": "1 P at 1.50 Å", "Cl1 and Cl2": "1 C at 1.79 Å"}, "lowest_mixture_of_other_formulas": [{"formula": "MgH2P2O7", "space_group": "C2/c", "share_of_atoms": 0.343, "formation_energy_eV_per_atom": -2.273, "structure_is_by_analogy": true}, {"formula": "CH4", "space_group": "I-43m", "share_of_atoms": 0.286, "formation_energy_eV_per_atom": -0.258, "structure_is_from": "the Materials Project"}, {"formula": "(H3O)Cl", "space_group": "R3m", "share_of_atoms": 0.286, "formation_energy_eV_per_atom": -0.969, "structure_is_from": "the Materials Project"}, {"formula": "C", "share_of_atoms": 0.086}], "energy_above_that_mixture_meV_per_atom": 137}, "measured": ["Measured at 120 K: a = 7.386 Å, b = 8.358 Å, c = 11.870 Å, α = 94.15°, β = 97.75° and γ = 93.42° (Kontturi et al., Journal of the Chemical Society Dalton Transactions, 2002; COD 7011535). The relaxed volume is 4.5% smaller. In the measured cell, the relaxed fractional coordinates put every atom but H within 0.19 Å of its measured place, and every H within 0.32 Å. A measured place of H is often rough, above all where it was found with X-rays, which hardly see H and put it too near the atom that it is bonded to.", "Measured: volume 10.32 Å³/atom (120 K, diffraction)."], "structure": {"cell": {"a": 7.269, "b": 8.285, "c": 11.646, "alpha": 95.21, "beta": 98.25, "gamma": 92.47}, "sites": [["Mg", "1a", 0, 0, 0], ["Mg", "1e", 0.5, 0.5, 0], ["H", "2i", 0.0104, 0.3074, 0.1547], ["H", "2i", 0.0615, 0.2503, 0.3615], ["H", "2i", 0.0812, 0.4606, 0.4077], ["H", "2i", 0.1549, 0.5931, 0.7699], ["H", "2i", 0.2527, 0.3712, 0.3318], ["H", "2i", 0.2379, 0.6767, 0.5035], ["H", "2i", 0.2923, 0.5547, 0.1697], ["H", "2i", 0.3168, 0.0171, 0.1463], ["H", "2i", 0.3271, 0.1741, 0.0881], ["H", "2i", 0.3311, 0.7814, 0.9293], ["H", "2i", 0.3627, 0.9658, 0.5396], ["H", "2i", 0.416, 0.6218, 0.6118], ["H", "2i", 0.4773, 0.8047, 0.0404], ["H", "2i", 0.4742, 0.6634, 0.1944], ["H", "2i", 0.473, 0.6931, 0.4811], ["H", "2i", 0.4641, 0.0888, 0.3486], ["C", "2i", 0.0072, 0.6008, 0.7757], ["C", "2i", 0.1044, 0.3693, 0.3385], ["C", "2i", 0.1136, 0.1814, 0.7405], ["C", "2i", 0.3969, 0.8786, 0.6032], ["C", "2i", 0.38, 0.7067, 0.5467], ["P", "2i", 0.0674, 0.3187, 0.8685], ["P", "2i", 0.2713, 0.0235, 0.7898], ["O", "2i", 0.0463, 0.7816, 0.0643], ["O", "2i", 0.0632, 0.5541, 0.1901], ["O", "2i", 0.1801, 0.9474, 0.8808], ["O", "2i", 0.2385, 0.1008, 0.1159], ["O", "2i", 0.2477, 0.3985, 0.9277], ["O", "2i", 0.2628, 0.8891, 0.684], ["O", "2i", 0.4251, 0.5546, 0.1638], ["O", "2i", 0.4479, 0.7397, 0.9639], ["O", "2i", 0.4639, 0.1029, 0.8224], ["Cl", "2i", 0.1043, 0.9126, 0.3306], ["Cl", "2i", 0.2156, 0.2935, 0.6385]], "relaxed_in": "r²SCAN+rVV10", "before_relaxation": {"source": "a measured one from the Crystallography Open Database", "space_group": "P-1", "cell": {"a": 7.386, "b": 8.358, "c": 11.87, "alpha": 94.15, "beta": 97.75, "gamma": 93.42}, "sites": [["Mg", "1a", 0, 0, 0], ["Mg", "1e", 0.5, 0.5, 0], ["H", "2i", 0.0051, 0.3133, 0.1699], ["H", "2i", 0.0621, 0.2752, 0.3645], ["H", "2i", 0.0785, 0.4655, 0.3956], ["H", "2i", 0.1419, 0.5963, 0.7654], ["H", "2i", 0.23, 0.3831, 0.331], ["H", "2i", 0.2669, 0.6869, 0.5195], ["H", "2i", 0.3017, 0.5529, 0.1596], ["H", "2i", 0.3088, 0.0252, 0.1392], ["H", "2i", 0.3213, 0.1697, 0.0957], ["H", "2i", 0.3376, 0.7739, 0.9351], ["H", "2i", 0.3507, 0.9651, 0.546], ["H", "2i", 0.4267, 0.655, 0.6188], ["H", "2i", 0.4717, 0.7967, 0.0297], ["H", "2i", 0.475, 0.6326, 0.1906], ["H", "2i", 0.4768, 0.7186, 0.5021], ["H", "2i", 0.487, 0.0663, 0.3553], ["C", "2i", 0.0104, 0.5975, 0.7734], ["C", "2i", 0.0996, 0.3796, 0.3391], ["C", "2i", 0.1226, 0.1845, 0.7454], ["C", "2i", 0.3889, 0.8944, 0.607], ["C", "2i", 0.3899, 0.7239, 0.5575], ["P", "2i", 0.0758, 0.3199, 0.8686], ["P", "2i", 0.2711, 0.0251, 0.7942], ["O", "2i", 0.0335, 0.7805, 0.0626], ["O", "2i", 0.0554, 0.557, 0.1885], ["O", "2i", 0.1768, 0.947, 0.8819], ["O", "2i", 0.2357, 0.0959, 0.1143], ["O", "2i", 0.2539, 0.4016, 0.9234], ["O", "2i", 0.2609, 0.8962, 0.6894], ["O", "2i", 0.4149, 0.5437, 0.1588], ["O", "2i", 0.4452, 0.7368, 0.9658], ["O", "2i", 0.4611, 0.1008, 0.8273], ["Cl", "2i", 0.0917, 0.9053, 0.3271], ["Cl", "2i", 0.2302, 0.2969, 0.6465]]}}, "notes_on_the_results": {"notes": ["DFT reaches this structure both by itself and after a learned potential has taken the relaxation's first steps. No distortion of lower symmetry was looked for, except any that an order of spins or orbitals brings, so the crystal may be unstable against one.", "Through its 6 O, Mg1 shares corners with 4 P. Through its 6 O, Mg2 shares corners with 2 P. Through its 3 O, P1 shares corners with 2 Mg. Through its 3 O, P2 shares a corner with 1 Mg. That count leaves out C and Cl.", "The strongest bonds, judged by their lengths, form chains, and the shortest contact between those is H–O at 1.72 Å. Between atoms other than H it is O–O at 2.69 Å.", "The formation energy is relative to hcp Mg, H₂ molecules, graphite, black P (measured enthalpies usually start from red P or else from white P, which lies higher), O₂ molecules and Cl₂ molecules.", "The relaxed crystal is itself among the listed phases, and the Materials Project or the COD lists a sample in its space group.", "No moments survive from a start with parallel spins.", "The band gap is indirect, from the zone-boundary point k = (0.5, 0, −0.5) to Γ. The least direct gap lies at the zone-boundary point k = (0.5, 0, −0.5). Here k is in the reciprocal axes of the conventional cell."]}, "run_times": {"relaxation_and_ground_state": ["The learned potential PET-MAD, first guess at the structure, which DFT may not use (70 atoms): 49 s on 4 vCPUs (Intel Xeon).", "r²SCAN+rVV10 single point, 2 runs (70 atoms, 12 k-points, spin-polarised): 15 s each on 16 vCPUs (AMD EPYC).", "r²SCAN+rVV10 relaxation, 4 runs (70 atoms): from 19 s (12 k-points, 7 steps) to 46 s (12 k-points, 13 steps) on 16 vCPUs (AMD EPYC), summing to 2.2 min.", "r²SCAN+rVV10 single point with band energies, 2 runs (70 atoms, 18 k-points): 20 s (bands at 30 k-points) and 37 s (bands at 65 k-points) on 16 vCPUs (AMD EPYC).", "Together these used 62 vCPU-minutes."]}}